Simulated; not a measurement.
{"formula": "CsPaCl14", "space_group": "P1", "property": "spin–orbit splittings at the band edges", "method": {"name": "r²SCAN with spin–orbit coupling", "program": "dft", "known_error": "In our tests on 11 semiconductors with no atom heavier than tellurium, r²SCAN's split-off energies were typically 5% under the measured ones (in Carrier and Wei, arXiv:cond-mat/0403409), while its gaps are usually too narrow, and its spin splittings have had only one test against measurement (Sakano et al., arXiv:1205.3005)."}, "notes": ["The bands, and so the gap, were made self-consistent with spin–orbit coupling, with no atom moved.", "Coordinates of k are in the reciprocal axes of the conventional cell.", "The remaining notes are on the crystal's structure and ground state.", "Few compounds of Pa have been made, so a missing competing phase is likelier than usual.", "DFT overbinds the Cl₃⁻ ion. In our test of the free ion, Cl⁻ and Cl₂ bind by 1.07 eV in CCSD(T), but by 1.50 in r²SCAN and 1.29 in HSE06. So a crystal that holds it can seem more stable than it is, by about that difference for each ion. In our tests on three salts of Br₃⁻ and I₃⁻, which are measured from the solid halogens, r²SCAN and HSE06 differed by under 0.1 eV, against 0.6 to 0.7 for those of F₃⁻.", "Where empty 5f levels set the gap, that in r²SCAN+rVV10 can be far narrower than a hybrid functional's, and we haven't tested it against measurement."], "caution": "The crystal's structure or ground state is in some doubt; see the notes after the results.", "structure": {"cell": {"a": 6.124, "b": 6.974, "c": 11.246, "alpha": 89.11, "beta": 94.71, "gamma": 86.38}, "sites": [["Cs", "1a", 0, 0, 0], ["Pa", "1a", 0.5919, 0.4499, 0.7343], ["Cl", "1a", 0.3818, 0.4209, 0.5349], ["Cl", "1a", -0.0814, 0.2445, 0.6771], ["Cl", "1a", 0.3552, 0.4046, 0.0765], ["Cl", "1a", 0.127, 0.3948, 0.2029], ["Cl", "1a", 0.1995, 1.057, 0.4222], ["Cl", "1a", 0.2815, 0.6717, 0.7978], ["Cl", "1a", 0.7828, 0.7532, 0.644], ["Cl", "1a", 0.5248, -0.0545, 0.1551], ["Cl", "1a", 0.4774, -0.0974, 0.5281], ["Cl", "1a", 0.6689, 0.6762, 0.2543], ["Cl", "1a", 0.4586, 0.1467, 0.825], ["Cl", "1a", 0.8019, 0.5147, -0.0661], ["Cl", "1a", 0.8177, 0.3988, 0.352], ["Cl", "1a", 0.9722, 0.8648, 0.3473]], "relaxed_in": "r²SCAN+rVV10", "starting_structure": "a calculated one from the Alexandria database"}, "values": {"r²SCAN_gap_without_the_coupling_eV": 1.79, "r²SCAN_gap_with_the_coupling_eV": 1.76, "valence_top_at": "near k = (0.46, 0.04, 0.25)", "conduction_bottom_at": "near k = (−0.49, 0.12, 0.48)", "valence_spin_splitting_meV": 13, "valence_spin_splitting_coefficient_α_eV_Å": 0.1, "conduction_spin_splitting_meV": 18, "conduction_spin_splitting_coefficient_α_eV_Å": 0.09}, "ground_state": {"method": "r²SCAN+rVV10", "program": "dft", "energy_above_hull_meV_per_atom": 89, "magnetic_order": "none"}, "notes_on_the_results": {"notes": ["Without the coupling, neither edge is a threefold level that lies clear of the other bands, so no split-off energy is given.", "Spins at the valence edge: the band's two branches lie 13 meV apart. The edge lies 0.148 Å⁻¹ from the zone-boundary point k = (0.5, 0, 0), where time reversal makes them meet, and 2.3 meV higher than the band there. Near that point they part by 2αk, with a linear coefficient α of 0.10 eV Å roughly along [1 −1 0] and next to nothing across it. The edge was found in a direction in which α is under 0.05 eV Å. The spins keep mostly to one axis, along [2 1 −2]. Their component along it makes up 97% of their squared length, with each direction of k weighted by its splitting squared. Rashba's pattern makes up 45% of the spins' squared length, with the same weights.", "Spins at the conduction edge: the band's two branches lie 18 meV apart. The edge lies 0.113 Å⁻¹ from the zone-boundary point k = (0.5, 0, −0.5), where time reversal makes them meet, and 5.5 meV lower than the band there. Near that point they part by 2αk, with a linear coefficient α of 0.09 eV Å along [0 1 0], under 0.05 roughly along [3 0 1], and next to nothing at right angles to both. The spins point towards the point or away from it, in a radial pattern. Their component along any one axis makes up at most 83% of their squared length, with each direction of k weighted by its splitting squared. Rashba's pattern makes up 9% of the spins' squared length, with the same weights.", "The remaining notes are on the crystal's structure and ground state.", "The crystal's relaxation moved far from the starting structure.", "The crystal's strongest bonds, judged by their lengths, formed layers before its relaxation, and now form a three-dimensional network."]}, "run_times": {"this_property": ["r²SCAN single point (16 atoms, 24 k-points): 39 s on 4 vCPUs (Intel Xeon).", "r²SCAN single point (16 atoms, 90 k-points): 24 s on 16 vCPUs (Intel Xeon).", "r²SCAN single point with band energies, 3 runs (16 atoms, 24 k-points): from 11 s (bands at 82 k-points) to 19 s (bands at 61 k-points) on 16 vCPUs, summing to 44 s.", "r²SCAN+SOC single point with band energies (16 atoms, 24 k-points, with a search for the band edges over many further k-points): 3.0 min on 16 vCPUs (Intel Xeon).", "Together these used 69 vCPU-minutes."]}}